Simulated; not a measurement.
{"formula": "ZrV2Ga2", "space_group": "I4/mmm", "property": "orbital make-up of the electronic states", "method": {"name": "r²SCAN, with Löwdin's projections of the states", "program": "our DFT code", "known_error": "In our tests on 61 crystals, our DFT code and VASP agreed within 0.05 eV on a centre and 1 point on a share nine times in ten, but another choice of orbitals often changes a share by 10 to 60% of itself, and typically moves a centre by 0.1 eV, or by 0.3 for an early metal's d and 0.7 for a metal's p."}, "notes": ["Our DFT code projects the states on free atoms' orbitals, made orthogonal by Löwdin's method, and our own script averages over energy, so counts and shares are approximate.", "A shell's centre is the mean energy of the middle 80% of its filled states, over all its element's atoms, and its marks are the means around their 10% and 90% points. Its count includes its share of the bonds, so a formally empty shell has one too.", "Energies are from the Fermi level, and states are counted down to −17 eV. A shell may have gaps between its marks, so its centre is a mean and needn't be a level. Weight in a distant band can pull a mark far out, and the centre too.", "Densities of states are of both spins, and are converged to about 5%, except beside narrow peaks and in dips. Those at the Fermi level are averaged over about 0.1 eV, so beside a steep edge they take in its tail.", "The rest of the states lies in shells that aren't named, such as most elements' outer s, or in no orbital, as between the atoms. Most metals' empty p shells aren't projected on, so their neighbours' counts and shares take in part of that weight."], "caution": "The crystal's structure or ground state is in some doubt; see the notes after the results.", "values": {"filled_shells": {"Zr 4d": {"electrons_per_atom": 3.1, "centre_eV": -1.85, "lower_mark_eV": -5.8, "upper_mark_eV": -0.5}, "V 3d": {"electrons_per_atom": 3.9, "centre_eV": -1.45, "lower_mark_eV": -3.3, "upper_mark_eV": -0.5}, "Ga 4s": {"electrons_per_atom": 1.1, "centre_eV": -7.06, "lower_mark_eV": -8.9, "upper_mark_eV": -3.9}, "Ga 4p": {"electrons_per_atom": 2.5, "centre_eV": -2.71, "lower_mark_eV": -6.1, "upper_mark_eV": -1.1}}, "states_at_the_fermi_level_per_eV_per_atom": 0.48, "mean_states_per_eV_per_atom_in_ranges_from_the_fermi_level": {"−1.5 to 0 eV": 1.0, "−0.3 to 0 eV": 0.46, "0 to 0.3 eV": 0.38, "0 to 1.5 eV": 0.55}, "shares_at_the_fermi_level_percent": {"V 3d": 58, "Zr 4d": 25, "Ga 4p": 12, "Ga 4s": 1, "the rest": 4}, "states_at_the_fermi_level_per_eV_per_atom_of_its_element": {"Zr 4d": 0.6, "V 3d": 0.69, "Ga 4s": 0.006, "Ga 4p": 0.14}}, "structure": {"cell": {"a": 3.705, "c": 11.886}, "sites": [["Zr", "2a", 0, 0, 0], ["V", "4d", 0, 0.5, 0.25], ["Ga", "4e", 0, 0, 0.3996]], "relaxed_in": "r²SCAN", "starting_structure": "a calculated one from the Alexandria database"}, "ground_state": {"method": "r²SCAN", "program": "our DFT code", "energy_above_hull_meV_per_atom": 62, "magnetic_order": "antiferromagnetic"}, "notes_on_the_results": {"notes": ["Within 1.5 eV of the Fermi level the density of states, per eV and atom and averaged over about 0.1 eV, is highest (1.70) at −1.15 eV. It stays above half of that from −1.98 to −0.68 eV, which reaches beyond those 1.5 eV. Within 1.5 eV of the Fermi level it is lowest (0.32) at +0.80 eV.", "The remaining notes are on the crystal's structure and ground state.", "Only some starts reach its moments, and DFT often gives such a metal moments that the real one lacks, so this one's may not be real."]}, "run_times": {"this_property": ["Our DFT code, r²SCAN single point with density of states (5 atoms, 10×10×10 k-mesh, 19×19×19 k-mesh for the density of states, spin-polarised): 41 s on 16 vCPUs (AMD EPYC)."]}}